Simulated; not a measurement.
{"material": "TaNi₃ on CdTe(001)", "family": "metallic compounds on III–V and II–VI semiconductors", "design": {"semiconductor": "CdTe", "face": "(001)", "contact": "TaNi3"}, "name": "TaNi₃ on CdTe(001)", "semiconductor": "CdTe", "semiconductor_face": "(001)", "contact": "TaNi3", "contact_structure": "relaxed from COD 1522612", "contact_space_group": "I4/mmm", "spin": "none, so any magnetic order is left out", "terminating_element": null, "segregated_element": null, "method": "Periodic cells of alternating semiconductor and contact, each with two interfaces and its own orientation of the contact, which takes the strain. The learned potential PET-MAD chose each cell's endings and arrangement. Our DFT code then relaxed all but the semiconductor's middle in r²SCAN (PAW, 480 eV). A barrier joins r²SCAN's Fermi level to the bulk's HSE06 band edges through the electrostatic potential in that middle, with spin–orbit coupling in the valence edge. It and the interface energy are means of the cell's two interfaces. The interface energy is against the bulk semiconductor and the strained contact, whose strain energy is the learned potential's, at the chemical potentials given, which are in the middle of any range that is left free, and against the pure element for any added atoms. That with no reservoir has each cell at the potentials that favour it least, of those that the two crystals allow. A relaxation has settled once its forces are under 0.12 eV/Å and the next step promises under 0.03 eV, or once they are under 0.35 eV/Å and two steps have gained under 0.03 eV.", "check_against_measurements": {"summary": "This method failed its comparison with measurements on such contacts. Against 47 published barriers of cleanly laid contacts on III–V crystals, nearly all pure metals and two on an antimony-covered face, it was 0.30 eV off (root mean square), and 0.19 eV too low on average. The difference between two contacts on one crystal was 0.22 eV off, which is worse than the 0.17 eV of predicting none, though the difference between two semiconductors under one metal did beat that. These compounds, the ordered alloys and interface energies are unchecked. So these values are this method's, and aren't known to be a real contact's.", "properties": {}}, "notes": ["every interface is clean and at 0 K; the search lets the outer 3 to 4 Å of each crystal mix, which for a reactive metal can take up most or all of the contact, as that may be only 11 Å thick", "the search is short and can miss the lowest arrangement, and the barriers have no image lowering or band bending", "the k-mesh is shifted to leave out the zone's centre, so states at a band's very edge aren't sampled; a negative barrier means that the Fermi level lies in the band, and its size is rough", "VASP supplied the band edges' small steps from the k-mesh to the true extrema, and the spin–orbit shift", "the comparison with measurements above has no II–VI crystal; in a separate one, electron barriers on ZnS, ZnTe and CdTe were nearly 0.4 eV too low"], "caution": "Some of these results are doubtful; see the notes after them.", "electron_barrier_eV": 0.49, "hole_barrier_eV": 0.75, "hse06_band_gap_eV": 1.24, "interface_energy_J_per_m2": 1.24, "interface_energy_with_no_reservoir_J_per_m2": 1.66, "values_are": "means over the cells", "cells_without_a_result": 0, "barrier_standard_error_eV": 0.2, "barrier_standard_error_is": "from the difference between a cell's two interfaces", "chemical_potentials_against_the_elements_eV": {"Cd": -0.57, "Te": -0.57, "Ta": -0.68, "Ni": -0.23}, "cells": [{"contact_face": "(001)", "contact_strains_percent": [1.9, 1.9], "area_angstrom2": 107.6, "formula": "Cd34Ni112Ta32Te40", "electron_barrier_eV": 0.56, "hole_barrier_eV": 0.68, "interface_energy_J_per_m2": 1.06, "rough_electron_barriers_at_the_semiconductors_upper_and_lower_faces_from_the_field_in_its_middle_eV": [0.18, 0.94], "k_mesh": [4, 4, 1], "largest_force_eV_per_angstrom": 0.041, "relaxation_settled": true, "thickest_mixed_layer_angstrom": 0.0, "contact_atoms": 144, "contact_atoms_over_3.6_angstrom_from_the_semiconductors": 102, "structure_from_the_learned_potential": {"lattice_angstrom": [[4.639, 9.278, 0.0], [-9.278, 4.639, 0.0], [-2.236, 3.651, 40.209]], "species": ["Ta", "Ta", "Ta", "Ta", "Ta", "Ta", "Ta", "Ta", "Ni", "Ni", "Ni", "Ni", "Ni", "Ni", "Ni", "Ni", "Ni", "Ni", "Ni", "Ni", "Ni", "Ni", "Ni", "Ni", "Ni", "Ni", "Ni", "Ni", "Ni", "Ni", "Ni", "Ni", "Te", "Te", "Te", "Te", "Te", "Cd", "Cd", "Cd", "Cd", "Te", "Te", "Te", "Te", "Te", "Cd", "Cd", "Cd", "Cd", "Cd", "Te", "Te", "Te", "Te", "Te", "Cd", "Cd", "Cd", "Cd", "Cd", "Te", "Te", "Te", "Te", "Te", "Cd", "Cd", "Cd", "Cd", "Cd", "Te", "Te", "Te", "Te", "Te", "Cd", "Cd", "Cd", "Cd", "Cd", "Te", "Te", "Te", "Te", "Te", "Cd", "Cd", "Cd", "Cd", "Cd", "Te", "Te", "Te", "Te", "Te", "Cd", "Cd", "Cd", "Cd", "Cd", "Te", "Te", "Te", "Te", "Te", "Ni", "Ni", "Ni", "Ni", "Ni", "Ni", "Ni", "Ni", "Ni", "Ni", "Ni", "Ni", "Ni", "Ni", "Ni", "Ni", "Ni", "Ni", "Ni", "Ni", "Ni", "Ni", "Ni", "Ni", "Ta", "Ta", "Ta", "Ta", "Ta", "Ta", "Ta", "Ta", "Ni", "Ni", "Ni", "Ni", "Ni", "Ni", "Ni", "Ni", "Ni", "Ni", "Ni", "Ni", "Ni", "Ni", "Ni", "Ni", "Ni", "Ni", "Ni", "Ni", "Ni", "Ni", "Ni", "Ni", "Ta", "Ta", "Ta", "Ta", "Ta", "Ta", "Ta", "Ta", "Ni", "Ni", "Ni", "Ni", "Ni", "Ni", "Ni", "Ni", "Ni", "Ni", "Ni", "Ni", "Ni", "Ni", "Ni", "Ni", "Ni", "Ni", "Ni", "Ni", "Ni", "Ni", "Ni", "Ni", "Ta", "Ta", "Ta", "Ta", "Ta", "Ta", "Ta", "Ta", "Ni", "Ni", "Ni", "Ni", "Ni", "Ni", "Ni", "Ni", "Ni", "Ni", "Ni", "Ni", "Ni", "Ni", "Ni", "Ni"], "cartesian_positions_angstrom": [[-4.596, 4.922, -14.59], [1.19, 10.727, -14.576], [2.359, 7.237, -14.567], [-5.747, 8.404, -14.574], [-3.433, 13.023, -14.577], [0.044, 2.604, -14.563], [-2.293, 9.567, -14.573], [-1.128, 6.092, -14.56], [-1.112, 11.892, -14.546], [-4.607, 10.73, -14.536], [-6.932, 6.078, -14.538], [-3.439, 7.237, -14.531], [0.04, 8.392, -14.517], [-2.251, 3.761, -14.517], [3.515, 9.577, -14.511], [1.188, 4.921, -14.496], [-4.014, 8.992, -12.826], [-4.053, 3.185, -12.826], [-0.584, 10.19, -12.824], [-5.14, 6.662, -12.83], [-2.846, 11.294, -12.819], [-5.155, 12.401, -12.81], [-6.272, 10.147, -12.799], [1.732, 8.981, -12.794], [-6.315, 4.283, -12.811], [-2.884, 5.554, -12.803], [-8.629, 5.482, -12.79], [-1.714, 2.039, -12.769], [-1.786, 7.828, -12.776], [-7.462, 7.801, -12.783], [-0.534, 4.352, -12.754], [0.606, 6.68, -12.757], [3.514, 9.473, -11.119], [-6.796, 5.988, -11.074], [-2.39, 3.853, -11.06], [1.323, 4.946, -11.062], [-0.112, 8.468, -11.068], [-4.488, 10.684, -10.822], [-1.085, 11.909, -10.795], [-3.54, 7.273, -10.794], [-0.025, 0.024, -8.147], [-0.055, 11.221, -8.294], [-4.526, 7.401, -8.207], [-4.66, 11.255, -8.046], [0.018, 2.694, -8.124], [-0.086, 6.487, -8.257], [2.02, 6.941, -6.556], [-2.41, 2.385, -6.607], [-2.263, 6.966, -6.605], [-2.159, 11.57, -6.538], [-6.87, 6.988, -6.594], [2.32, 9.278, -4.92], [-2.32, 4.639, -4.92], [-2.32, 9.278, -4.92], [-6.959, 4.639, -4.92], [-6.959, 9.278, -4.92], [-4.639, 9.278, -3.28], [0.0, 0.0, -3.28], [0.0, 4.639, -3.28], [0.0, 9.278, -3.28], [-4.639, 4.639, -3.28], [-4.639, 11.598, -1.64], [0.0, 2.32, -1.64], [0.0, 6.959, -1.64], [0.0, 11.598, -1.64], [-4.639, 6.959, -1.64], [-2.32, 6.959, 0.0], [-2.32, 11.598, 0.0], [-6.959, 6.959, 0.0], [2.32, 6.959, 0.0], [-2.32, 2.32, 0.0], [-2.32, 9.278, 1.64], [-6.959, 4.639, 1.64], [-6.959, 9.278, 1.64], [2.32, 9.278, 1.64], [-2.32, 4.639, 1.64], [0.0, 4.639, 3.28], [0.0, 9.278, 3.28], [-4.639, 4.639, 3.28], [-4.639, 9.278, 3.28], [0.0, 0.0, 3.28], [0.0, 6.959, 4.92], [0.0, 11.598, 4.92], [-4.639, 6.959, 4.92], [-4.639, 11.598, 4.92], [0.0, 2.32, 4.92], [-6.925, 6.801, 6.576], [2.338, 7.045, 6.531], [-2.326, 2.27, 6.479], [-2.348, 6.886, 6.531], [-2.305, 11.771, 6.629], [-2.796, 4.575, 8.091], [2.664, 9.309, 8.167], [-6.933, 4.702, 8.402], [-2.606, 9.303, 8.23], [-6.808, 9.214, 8.231], [0.054, 9.356, 8.79], [-0.186, 4.327, 8.627], [-5.73, 5.158, 10.961], [-3.411, 9.676, 11.016], [-6.644, 8.545, 11.047], [1.283, 7.304, 11.271], [-0.883, 2.804, 11.257], [-4.404, 13.105, 11.292], [0.0, 11.005, 11.282], [-2.339, 6.361, 11.299], [3.038, 7.974, 12.984], [-0.414, 1.018, 12.98], [-1.622, 4.538, 12.975], [0.696, 9.16, 12.981], [-2.765, 2.211, 12.961], [0.788, 3.367, 13.0], [-0.482, 6.843, 13.007], [1.888, 5.621, 13.014], [-4.013, 5.687, 12.991], [-1.668, 10.311, 13.011], [-3.914, 11.403, 13.015], [-7.365, 4.522, 13.013], [-5.123, 3.427, 13.014], [-6.242, 6.836, 13.022], [-2.816, 8.05, 13.038], [-5.082, 9.148, 13.046], [-1.046, 2.774, 14.696], [1.279, 7.43, 14.716], [-4.53, 13.216, 14.719], [0.148, 10.894, 14.716], [-2.188, 6.246, 14.725], [-6.843, 8.58, 14.734], [-5.673, 5.09, 14.731], [-3.343, 9.74, 14.75], [2.447, 9.737, 14.77], [-5.672, 10.883, 14.789], [0.129, 5.09, 14.782], [-7.979, 6.257, 14.781], [-3.359, 3.944, 14.775], [-1.041, 8.586, 14.79], [-4.53, 7.415, 14.794], [-2.196, 12.054, 14.794], [0.712, 9.16, 16.576], [1.856, 5.683, 16.579], [-3.938, 11.482, 16.584], [-2.769, 7.992, 16.582], [-1.614, 4.511, 16.573], [-0.462, 1.04, 16.571], [-6.26, 6.834, 16.589], [-5.085, 3.351, 16.579], [-0.452, 6.837, 16.575], [0.694, 3.354, 16.576], [-5.098, 9.158, 16.59], [-3.928, 5.67, 16.581], [-2.771, 2.196, 16.572], [3.018, 8.002, 16.575], [-7.42, 4.515, 16.58], [-1.602, 10.319, 16.584], [-1.032, 8.577, 18.389], [0.123, 5.097, 18.39], [-5.677, 10.899, 18.392], [-4.514, 7.415, 18.392], [-3.352, 3.936, 18.391], [2.445, 9.737, 18.391], [-7.997, 6.256, 18.391], [-2.194, 12.056, 18.391], [-3.353, 9.736, 18.395], [-2.194, 6.255, 18.396], [1.284, 7.418, 18.396], [-6.839, 8.577, 18.397], [-5.674, 5.094, 18.396], [0.128, 10.896, 18.398], [-1.036, 2.776, 18.397], [-4.518, 13.217, 18.397], [-1.615, 10.316, 20.208], [-0.456, 6.837, 20.209], [3.022, 7.996, 20.211], [-5.094, 9.156, 20.207], [-3.935, 5.676, 20.208], [-2.776, 2.198, 20.211], [0.703, 3.357, 20.21], [-7.414, 4.516, 20.209], [-2.774, 7.996, 20.206], [-1.616, 4.516, 20.21], [1.863, 5.676, 20.21], [-6.254, 6.835, 20.208], [-5.095, 3.356, 20.21], [0.703, 9.156, 20.21], [-0.457, 1.037, 20.212], [-3.935, 11.475, 20.208], [-3.353, 9.735, 22.022], [-2.195, 6.257, 22.023], [1.281, 7.417, 22.023], [-6.832, 8.576, 22.021], [-5.672, 5.096, 22.024], [0.121, 10.896, 22.025], [-1.038, 2.779, 22.022], [-4.514, 13.214, 22.021], [-5.673, 10.894, 22.022], [-4.51, 7.415, 22.02], [-1.038, 8.575, 22.023], [0.121, 5.098, 22.022], [-7.992, 6.255, 22.021], [-2.196, 12.053, 22.023], [-3.356, 3.937, 22.024], [2.438, 9.737, 22.024], [-3.931, 11.471, 23.84], [-2.772, 7.996, 23.846], [0.691, 9.156, 23.841], [1.859, 5.675, 23.832], [-6.242, 6.836, 23.832], [-5.094, 3.356, 23.845], [-1.623, 4.519, 23.843], [-0.458, 1.038, 23.826], [-5.083, 9.149, 23.837], [-3.93, 5.677, 23.843], [-0.463, 6.838, 23.845], [0.701, 3.359, 23.828], [-7.412, 4.512, 23.838], [-1.618, 10.31, 23.847], [-2.786, 2.203, 23.841], [3.019, 7.995, 23.829]]}, "structure_relaxed_in_r2scan": {"lattice_angstrom": [[4.639, 9.278, 0.0], [-9.278, 4.639, 0.0], [-2.231, 3.656, 40.22]], "species": ["Ta", "Ta", "Ta", "Ta", "Ta", "Ta", "Ta", "Ta", "Ni", "Ni", "Ni", "Ni", "Ni", "Ni", "Ni", "Ni", "Ni", "Ni", "Ni", "Ni", "Ni", "Ni", "Ni", "Ni", "Ni", "Ni", "Ni", "Ni", "Ni", "Ni", "Ni", "Ni", "Te", "Te", "Te", "Te", "Te", "Cd", "Cd", "Cd", "Cd", "Te", "Te", "Te", "Te", "Te", "Cd", "Cd", "Cd", "Cd", "Cd", "Te", "Te", "Te", "Te", "Te", "Cd", "Cd", "Cd", "Cd", "Cd", "Te", "Te", "Te", "Te", "Te", "Cd", "Cd", "Cd", "Cd", "Cd", "Te", "Te", "Te", "Te", "Te", "Cd", "Cd", "Cd", "Cd", "Cd", "Te", "Te", "Te", "Te", "Te", "Cd", "Cd", "Cd", "Cd", "Cd", "Te", "Te", "Te", "Te", "Te", "Cd", "Cd", "Cd", "Cd", "Cd", "Te", "Te", "Te", "Te", "Te", "Ni", "Ni", "Ni", "Ni", "Ni", "Ni", "Ni", "Ni", "Ni", "Ni", "Ni", "Ni", "Ni", "Ni", "Ni", "Ni", "Ni", "Ni", "Ni", "Ni", "Ni", "Ni", "Ni", "Ni", "Ta", "Ta", "Ta", "Ta", "Ta", "Ta", "Ta", "Ta", "Ni", "Ni", "Ni", "Ni", "Ni", "Ni", "Ni", "Ni", "Ni", "Ni", "Ni", "Ni", "Ni", "Ni", "Ni", "Ni", "Ni", "Ni", "Ni", "Ni", "Ni", "Ni", "Ni", "Ni", "Ta", "Ta", "Ta", "Ta", "Ta", "Ta", "Ta", "Ta", "Ni", "Ni", "Ni", "Ni", "Ni", "Ni", "Ni", "Ni", "Ni", "Ni", "Ni", "Ni", "Ni", "Ni", "Ni", "Ni", "Ni", "Ni", "Ni", "Ni", "Ni", "Ni", "Ni", "Ni", "Ta", "Ta", "Ta", "Ta", "Ta", "Ta", "Ta", "Ta", "Ni", "Ni", "Ni", "Ni", "Ni", "Ni", "Ni", "Ni", "Ni", "Ni", "Ni", "Ni", "Ni", "Ni", "Ni", "Ni"], "cartesian_positions_angstrom": [[-4.596, 4.915, -14.605], [1.187, 10.721, -14.578], [2.355, 7.233, -14.578], [-5.748, 8.4, -14.577], [-3.434, 13.015, -14.578], [0.043, 2.597, -14.548], [-2.3, 9.566, -14.579], [-1.129, 6.086, -14.564], [-1.118, 11.883, -14.553], [-4.605, 10.722, -14.549], [-6.932, 6.067, -14.544], [-3.446, 7.237, -14.539], [0.032, 8.391, -14.525], [-2.252, 3.752, -14.526], [3.515, 9.57, -14.512], [1.187, 4.912, -14.496], [-4.016, 8.986, -12.832], [-4.034, 3.183, -12.845], [-0.586, 10.17, -12.824], [-5.158, 6.648, -12.846], [-2.844, 11.285, -12.822], [-5.163, 12.408, -12.828], [-6.287, 10.136, -12.812], [1.721, 8.979, -12.786], [-6.314, 4.288, -12.823], [-2.88, 5.532, -12.826], [-8.623, 5.472, -12.772], [-1.72, 2.03, -12.758], [-1.776, 7.831, -12.791], [-7.455, 7.788, -12.773], [-0.541, 4.346, -12.749], [0.6, 6.678, -12.757], [3.517, 9.44, -11.132], [-6.776, 5.966, -11.072], [-2.424, 3.863, -11.068], [1.335, 4.956, -11.083], [-0.136, 8.449, -11.069], [-4.509, 10.682, -10.821], [-1.056, 11.924, -10.793], [-3.547, 7.237, -10.802], [-0.033, 0.027, -8.174], [-0.053, 11.177, -8.285], [-4.526, 7.365, -8.206], [-4.652, 11.261, -8.046], [0.015, 2.691, -8.147], [-0.063, 6.566, -8.251], [2.045, 6.947, -6.551], [-2.395, 2.391, -6.625], [-2.259, 6.97, -6.607], [-2.155, 11.572, -6.54], [-6.895, 6.986, -6.607], [2.32, 9.278, -4.92], [-2.32, 4.639, -4.92], [-2.32, 9.278, -4.92], [-6.959, 4.639, -4.92], [-6.959, 9.278, -4.92], [-4.639, 9.278, -3.28], [0.0, 0.0, -3.28], [0.0, 4.639, -3.28], [0.0, 9.278, -3.28], [-4.639, 4.639, -3.28], [-4.639, 11.598, -1.64], [0.0, 2.32, -1.64], [0.0, 6.959, -1.64], [0.0, 11.598, -1.64], [-4.639, 6.959, -1.64], [-2.32, 6.959, 0.0], [-2.32, 11.598, 0.0], [-6.959, 6.959, 0.0], [2.32, 6.959, 0.0], [-2.32, 2.32, 0.0], [-2.32, 9.278, 1.64], [-6.959, 4.639, 1.64], [-6.959, 9.278, 1.64], [2.32, 9.278, 1.64], [-2.32, 4.639, 1.64], [0.0, 4.639, 3.28], [0.0, 9.278, 3.28], [-4.639, 4.639, 3.28], [-4.639, 9.278, 3.28], [0.0, 0.0, 3.28], [0.0, 6.959, 4.92], [0.0, 11.598, 4.92], [-4.639, 6.959, 4.92], [-4.639, 11.598, 4.92], [0.0, 2.32, 4.92], [-6.925, 6.824, 6.58], [2.334, 7.079, 6.54], [-2.325, 2.27, 6.493], [-2.345, 6.864, 6.538], [-2.307, 11.762, 6.634], [-2.784, 4.57, 8.115], [2.679, 9.318, 8.198], [-6.953, 4.71, 8.392], [-2.604, 9.296, 8.236], [-6.797, 9.237, 8.228], [0.058, 9.376, 8.77], [-0.172, 4.344, 8.656], [-5.738, 5.121, 10.968], [-3.386, 9.696, 11.031], [-6.671, 8.567, 11.051], [1.282, 7.284, 11.278], [-0.878, 2.804, 11.26], [-4.363, 13.076, 11.294], [-0.042, 11.02, 11.274], [-2.377, 6.37, 11.299], [3.048, 7.962, 12.968], [-0.401, 1.004, 12.965], [-1.627, 4.542, 12.942], [0.691, 9.157, 12.948], [-2.774, 2.204, 12.937], [0.769, 3.356, 12.998], [-0.495, 6.846, 12.983], [1.879, 5.64, 13.024], [-4.009, 5.69, 12.997], [-1.643, 10.311, 13.033], [-3.912, 11.408, 13.032], [-7.373, 4.506, 13.032], [-5.113, 3.406, 13.03], [-6.241, 6.834, 13.019], [-2.819, 8.036, 13.043], [-5.08, 9.14, 13.049], [-1.046, 2.771, 14.683], [1.278, 7.429, 14.707], [-4.523, 13.207, 14.723], [0.155, 10.889, 14.716], [-2.194, 6.246, 14.719], [-6.841, 8.574, 14.737], [-5.675, 5.094, 14.737], [-3.348, 9.732, 14.759], [2.453, 9.73, 14.742], [-5.672, 10.878, 14.787], [0.125, 5.088, 14.772], [-7.98, 6.256, 14.773], [-3.355, 3.943, 14.767], [-1.039, 8.584, 14.783], [-4.536, 7.416, 14.798], [-2.19, 12.05, 14.808], [0.716, 9.156, 16.562], [1.854, 5.679, 16.575], [-3.938, 11.476, 16.585], [-2.77, 7.988, 16.582], [-1.614, 4.511, 16.563], [-0.46, 1.035, 16.559], [-6.262, 6.832, 16.592], [-5.081, 3.352, 16.579], [-0.454, 6.832, 16.564], [0.694, 3.353, 16.571], [-5.098, 9.154, 16.595], [-3.929, 5.669, 16.579], [-2.765, 2.193, 16.556], [3.019, 8.0, 16.564], [-7.419, 4.516, 16.581], [-1.602, 10.313, 16.586], [-1.031, 8.572, 18.379], [0.122, 5.095, 18.381], [-5.677, 10.896, 18.387], [-4.514, 7.412, 18.386], [-3.35, 3.934, 18.382], [2.447, 9.734, 18.38], [-7.998, 6.253, 18.388], [-2.192, 12.053, 18.385], [-3.352, 9.733, 18.399], [-2.191, 6.251, 18.399], [1.284, 7.417, 18.396], [-6.841, 8.575, 18.401], [-5.672, 5.092, 18.399], [0.135, 10.892, 18.399], [-1.037, 2.773, 18.396], [-4.519, 13.216, 18.398], [-1.612, 10.314, 20.209], [-0.454, 6.835, 20.209], [3.023, 7.994, 20.21], [-5.093, 9.153, 20.209], [-3.933, 5.674, 20.209], [-2.774, 2.197, 20.213], [0.702, 3.356, 20.212], [-7.412, 4.513, 20.21], [-2.773, 7.994, 20.207], [-1.615, 4.514, 20.21], [1.863, 5.676, 20.211], [-6.252, 6.834, 20.211], [-5.092, 3.354, 20.21], [0.703, 9.154, 20.212], [-0.455, 1.036, 20.211], [-3.933, 11.474, 20.209], [-3.351, 9.734, 22.038], [-2.193, 6.254, 22.043], [1.281, 7.414, 22.039], [-6.831, 8.574, 22.036], [-5.67, 5.092, 22.04], [0.122, 10.894, 22.043], [-1.037, 2.777, 22.039], [-4.513, 13.212, 22.035], [-5.672, 10.893, 22.02], [-4.505, 7.413, 22.022], [-1.038, 8.572, 22.024], [0.12, 5.097, 22.022], [-7.991, 6.253, 22.019], [-2.192, 12.051, 22.022], [-3.355, 3.938, 22.025], [2.44, 9.734, 22.02], [-3.932, 11.472, 23.842], [-2.767, 7.993, 23.859], [0.696, 9.154, 23.844], [1.861, 5.676, 23.835], [-6.244, 6.831, 23.833], [-5.094, 3.354, 23.854], [-1.62, 4.518, 23.853], [-0.456, 1.036, 23.826], [-5.082, 9.154, 23.839], [-3.925, 5.675, 23.856], [-0.462, 6.834, 23.856], [0.702, 3.356, 23.831], [-7.411, 4.512, 23.84], [-1.617, 10.31, 23.853], [-2.781, 2.2, 23.843], [3.021, 7.994, 23.83]]}}, {"contact_face": "(100)", "contact_strains_percent": [1.9, -1.1], "area_angstrom2": 107.6, "formula": "Cd34Ni97Ta32Te41", "electron_barrier_eV": 0.43, "hole_barrier_eV": 0.81, "interface_energy_J_per_m2": 1.42, "rough_electron_barriers_at_the_semiconductors_upper_and_lower_faces_from_the_field_in_its_middle_eV": [0.56, 0.3], "depth_of_the_deepest_atom_whose_bonding_differs_from_the_bulks_angstrom": 3.5, "k_mesh": [4, 4, 1], "largest_force_eV_per_angstrom": 0.053, "relaxation_settled": true, "thickest_mixed_layer_angstrom": 0.0, "contact_atoms": 129, "contact_atoms_over_3.6_angstrom_from_the_semiconductors": 94, "structure_from_the_learned_potential": {"lattice_angstrom": [[4.639, 9.278, 0.0], [-9.278, 4.639, 0.0], [0.038, -4.767, 38.966]], "species": ["Ni", "Ni", "Ni", "Ta", "Ni", "Ni", "Ta", "Ni", "Ta", "Ta", "Ni", "Ni", "Ni", "Ni", "Ni", "Ni", "Ta", "Ni", "Ta", "Ni", "Ni", "Ni", "Ni", "Ni", "Ni", "Ni", "Ni", "Ni", "Ni", "Ta", "Ni", "Ta", "Ni", "Te", "Te", "Te", "Te", "Te", "Cd", "Cd", "Te", "Cd", "Cd", "Cd", "Te", "Te", "Te", "Te", "Te", "Cd", "Cd", "Cd", "Cd", "Cd", "Te", "Te", "Te", "Te", "Te", "Cd", "Cd", "Cd", "Cd", "Cd", "Te", "Te", "Te", "Te", "Te", "Cd", "Cd", "Cd", "Cd", "Cd", "Te", "Te", "Te", "Te", "Te", "Cd", "Cd", "Cd", "Cd", "Cd", "Te", "Te", "Te", "Te", "Te", "Cd", "Cd", "Cd", "Cd", "Cd", "Te", "Te", "Te", "Te", "Te", "Cd", "Cd", "Cd", "Cd", "Te", "Te", "Te", "Te", "Te", "Ni", "Ni", "Ni", "Ni", "Ni", "Ni", "Ni", "Ta", "Ni", "Ta", "Ta", "Ta", "Ni", "Ni", "Ni", "Ni", "Ni", "Ni", "Ni", "Ni", "Ni", "Ni", "Ta", "Ni", "Ta", "Ta", "Ta", "Ni", "Ni", "Ni", "Ni", "Ni", "Ni", "Ni", "Ni", "Ni", "Ni", "Ni", "Ni", "Ni", "Ni", "Ni", "Ni", "Ni", "Ta", "Ta", "Ta", "Ta", "Ni", "Ni", "Ni", "Ni", "Ni", "Ni", "Ni", "Ni", "Ni", "Ni", "Ni", "Ni", "Ta", "Ta", "Ta", "Ta", "Ni", "Ni", "Ni", "Ni", "Ni", "Ni", "Ni", "Ni", "Ni", "Ni", "Ni", "Ni", "Ta", "Ta", "Ta", "Ta", "Ni", "Ni", "Ni", "Ni", "Ni", "Ni", "Ni", "Ni", "Ni", "Ni", "Ni", "Ni", "Ta", "Ta", "Ta", "Ta"], "cartesian_positions_angstrom": [[0.326, 1.281, -15.104], [-3.158, 11.707, -15.086], [1.478, 9.388, -15.082], [-1.969, 2.421, -15.085], [2.636, 5.908, -15.07], [-4.313, 3.573, -15.064], [-0.828, 10.548, -15.05], [-0.818, 4.77, -15.055], [1.461, 3.589, -15.045], [-4.315, 9.371, -15.03], [3.788, 8.235, -15.051], [-5.469, 7.028, -15.012], [-6.602, 4.752, -15.027], [-1.976, 8.193, -14.99], [-3.154, 5.93, -14.995], [0.301, 7.068, -14.98], [-3.748, 13.476, -13.397], [-2.524, 4.13, -13.392], [2.062, 7.667, -13.336], [-4.913, 11.165, -13.322], [0.894, 11.187, -13.291], [-6.069, 3.066, -13.287], [-7.257, 6.427, -13.297], [-6.13, 8.817, -13.286], [-2.546, 10.032, -13.279], [-1.35, 0.711, -13.294], [-3.761, 7.644, -13.276], [-0.229, 3.038, -13.277], [-0.231, 8.804, -13.238], [-4.794, 5.237, -13.21], [0.859, 5.367, -13.214], [-1.439, 6.389, -13.164], [-4.346, 9.419, -11.609], [-5.741, 7.134, -11.415], [1.617, 9.643, -11.418], [-3.138, 11.773, -11.347], [-1.995, 8.46, -11.333], [2.633, 5.866, -11.31], [0.236, 1.367, -11.17], [-4.809, 2.889, -10.984], [-2.808, 4.95, -11.011], [0.037, 4.418, -10.799], [-0.114, 9.124, -8.912], [-4.573, 9.333, -8.898], [0.079, 2.47, -8.535], [-4.724, 2.459, -8.15], [0.024, 6.542, -8.201], [-4.728, 11.955, -8.121], [-4.567, 6.733, -8.066], [2.289, 6.942, -6.515], [-2.183, 2.336, -6.652], [-2.248, 6.944, -6.509], [-2.485, 11.612, -6.495], [-6.963, 6.967, -6.605], [2.32, 9.278, -4.92], [-2.32, 4.639, -4.92], [-2.32, 9.278, -4.92], [-6.959, 4.639, -4.92], [-6.959, 9.278, -4.92], [-4.639, 9.278, -3.28], [0.0, 0.0, -3.28], [0.0, 4.639, -3.28], [0.0, 9.278, -3.28], [-4.639, 4.639, -3.28], [-4.639, 11.598, -1.64], [0.0, 2.32, -1.64], [0.0, 6.959, -1.64], [0.0, 11.598, -1.64], [-4.639, 6.959, -1.64], [-2.32, 6.959, 0.0], [-2.32, 11.598, 0.0], [-6.959, 6.959, 0.0], [2.32, 6.959, 0.0], [-2.32, 2.32, 0.0], [-2.32, 9.278, 1.64], [-6.959, 4.639, 1.64], [-6.959, 9.278, 1.64], [2.32, 9.278, 1.64], [-2.32, 4.639, 1.64], [0.0, 4.639, 3.28], [0.0, 9.278, 3.28], [-4.639, 4.639, 3.28], [-4.639, 9.278, 3.28], [0.0, 0.0, 3.28], [0.0, 6.959, 4.92], [0.0, 11.598, 4.92], [-4.639, 6.959, 4.92], [-4.639, 11.598, 4.92], [0.0, 2.32, 4.92], [-6.94, 7.009, 6.664], [2.365, 6.76, 6.589], [-2.296, 2.474, 6.54], [-2.325, 6.91, 6.494], [-2.331, 11.661, 6.537], [-2.812, 9.264, 7.998], [-2.054, 4.703, 8.251], [-7.304, 4.627, 8.242], [2.198, 4.654, 8.397], [2.423, 9.248, 8.188], [-4.681, 4.717, 8.794], [-0.232, 9.063, 8.633], [2.991, 8.955, 10.958], [-5.992, 9.704, 10.989], [-3.667, 2.612, 11.308], [-1.137, 7.673, 11.297], [-5.056, 6.538, 11.302], [-0.003, 3.743, 11.357], [-2.672, 10.989, 11.312], [-1.931, 3.412, 13.117], [-3.099, 6.923, 13.084], [-0.827, 11.606, 13.127], [-1.962, 9.279, 13.116], [-4.366, 10.479, 13.128], [1.566, 4.654, 13.158], [0.423, 2.154, 13.205], [-4.258, 4.618, 13.181], [1.562, 10.302, 13.167], [-0.767, 5.729, 13.177], [2.666, 6.985, 13.22], [-3.173, 12.889, 13.21], [-6.555, 5.762, 13.226], [-5.437, 8.157, 13.187], [0.416, 8.053, 13.223], [3.853, 9.203, 13.316], [-2.527, 5.188, 14.872], [-6.005, 4.034, 14.906], [-2.546, 11.04, 14.889], [0.943, 6.335, 14.926], [-6.015, 9.865, 14.924], [-4.846, 12.137, 14.949], [-3.693, 8.699, 14.913], [-3.699, 2.877, 14.931], [-7.158, 7.528, 14.955], [-0.227, 9.838, 14.927], [-1.381, 1.713, 14.963], [-1.405, 7.508, 14.928], [-0.218, 4.022, 14.956], [-4.811, 6.367, 14.965], [2.077, 8.657, 14.985], [-8.318, 5.224, 15.018], [-1.961, 9.269, 16.722], [-5.421, 8.108, 16.74], [1.512, 10.42, 16.743], [0.366, 2.312, 16.76], [-0.793, 11.583, 16.725], [-4.27, 10.421, 16.733], [-1.964, 3.465, 16.738], [1.521, 4.623, 16.741], [0.343, 8.09, 16.734], [-3.108, 6.941, 16.732], [3.844, 9.252, 16.754], [-6.573, 5.78, 16.748], [-0.803, 5.773, 16.741], [-4.265, 4.617, 16.74], [2.683, 6.93, 16.768], [-3.102, 12.726, 16.762], [-2.536, 5.199, 18.529], [-6.005, 4.04, 18.531], [0.937, 6.36, 18.531], [-4.85, 12.159, 18.536], [-1.379, 7.52, 18.529], [-4.847, 6.358, 18.533], [2.097, 8.68, 18.532], [-8.329, 5.2, 18.532], [-0.218, 4.04, 18.533], [-3.696, 2.879, 18.532], [-6.011, 9.837, 18.536], [-2.53, 10.995, 18.532], [-1.379, 1.719, 18.528], [-0.219, 9.836, 18.523], [-7.167, 7.517, 18.528], [-3.69, 8.676, 18.527], [1.523, 10.423, 20.328], [-1.949, 9.26, 20.322], [0.361, 2.301, 20.321], [-5.431, 8.093, 20.324], [-1.959, 3.46, 20.328], [-0.791, 11.578, 20.328], [1.52, 4.618, 20.321], [-4.271, 10.42, 20.32], [3.844, 9.264, 20.323], [0.362, 8.101, 20.324], [-6.591, 5.775, 20.327], [-3.112, 6.931, 20.325], [2.68, 6.941, 20.327], [-0.799, 5.774, 20.331], [-3.105, 12.74, 20.329], [-4.273, 4.614, 20.34], [0.943, 6.358, 22.1], [-2.535, 5.183, 22.132], [-4.851, 12.172, 22.09], [-6.008, 4.028, 22.132], [2.104, 8.694, 22.121], [-1.373, 7.521, 22.111], [-8.337, 5.21, 22.115], [-4.858, 6.354, 22.119], [-6.013, 9.825, 22.094], [-0.221, 4.03, 22.126], [-2.527, 10.994, 22.119], [-3.689, 2.874, 22.145], [-7.191, 7.513, 22.105], [-1.376, 1.726, 22.117], [-3.683, 8.678, 22.095], [-0.21, 9.843, 22.114]]}, "structure_relaxed_in_r2scan": {"lattice_angstrom": [[4.639, 9.278, 0.0], [-9.278, 4.639, 0.0], [0.042, -4.772, 38.949]], "species": ["Ni", "Ni", "Ni", "Ta", "Ni", "Ni", "Ta", "Ni", "Ta", "Ta", "Ni", "Ni", "Ni", "Ni", "Ni", "Ni", "Ta", "Ni", "Ta", "Ni", "Ni", "Ni", "Ni", "Ni", "Ni", "Ni", "Ni", "Ni", "Ni", "Ta", "Ni", "Ta", "Ni", "Te", "Te", "Te", "Te", "Te", "Cd", "Cd", "Te", "Cd", "Cd", "Cd", "Te", "Te", "Te", "Te", "Te", "Cd", "Cd", "Cd", "Cd", "Cd", "Te", "Te", "Te", "Te", "Te", "Cd", "Cd", "Cd", "Cd", "Cd", "Te", "Te", "Te", "Te", "Te", "Cd", "Cd", "Cd", "Cd", "Cd", "Te", "Te", "Te", "Te", "Te", "Cd", "Cd", "Cd", "Cd", "Cd", "Te", "Te", "Te", "Te", "Te", "Cd", "Cd", "Cd", "Cd", "Cd", "Te", "Te", "Te", "Te", "Te", "Cd", "Cd", "Cd", "Cd", "Te", "Te", "Te", "Te", "Te", "Ni", "Ni", "Ni", "Ni", "Ni", "Ni", "Ni", "Ta", "Ni", "Ta", "Ta", "Ta", "Ni", "Ni", "Ni", "Ni", "Ni", "Ni", "Ni", "Ni", "Ni", "Ni", "Ta", "Ni", "Ta", "Ta", "Ta", "Ni", "Ni", "Ni", "Ni", "Ni", "Ni", "Ni", "Ni", "Ni", "Ni", "Ni", "Ni", "Ni", "Ni", "Ni", "Ni", "Ni", "Ta", "Ta", "Ta", "Ta", "Ni", "Ni", "Ni", "Ni", "Ni", "Ni", "Ni", "Ni", "Ni", "Ni", "Ni", "Ni", "Ta", "Ta", "Ta", "Ta", "Ni", "Ni", "Ni", "Ni", "Ni", "Ni", "Ni", "Ni", "Ni", "Ni", "Ni", "Ni", "Ta", "Ta", "Ta", "Ta", "Ni", "Ni", "Ni", "Ni", "Ni", "Ni", "Ni", "Ni", "Ni", "Ni", "Ni", "Ni", "Ta", "Ta", "Ta", "Ta"], "cartesian_positions_angstrom": [[0.322, 1.289, -15.108], [-3.154, 11.7, -15.085], [1.482, 9.39, -15.077], [-1.977, 2.436, -15.087], [2.636, 5.904, -15.07], [-4.314, 3.566, -15.075], [-0.82, 10.556, -15.039], [-0.828, 4.777, -15.057], [1.442, 3.597, -15.044], [-4.323, 9.373, -15.041], [3.792, 8.227, -15.047], [-5.482, 7.041, -15.019], [-6.602, 4.75, -15.03], [-1.986, 8.205, -14.982], [-3.155, 5.935, -14.996], [0.293, 7.069, -14.971], [-3.74, 13.484, -13.404], [-2.543, 4.159, -13.394], [2.058, 7.652, -13.344], [-4.902, 11.163, -13.326], [0.911, 11.185, -13.293], [-6.072, 3.054, -13.285], [-7.268, 6.446, -13.312], [-6.142, 8.82, -13.275], [-2.549, 10.038, -13.264], [-1.362, 0.705, -13.318], [-3.775, 7.648, -13.27], [-0.25, 3.039, -13.288], [-0.236, 8.832, -13.229], [-4.816, 5.228, -13.226], [0.856, 5.359, -13.22], [-1.436, 6.402, -13.156], [-4.357, 9.413, -11.629], [-5.781, 7.08, -11.43], [1.644, 9.657, -11.439], [-3.129, 11.809, -11.353], [-1.966, 8.48, -11.338], [2.586, 5.871, -11.312], [0.234, 1.363, -11.185], [-4.778, 2.904, -11.018], [-2.754, 4.934, -10.986], [0.042, 4.385, -10.823], [-0.13, 9.117, -8.899], [-4.563, 9.339, -8.935], [0.085, 2.42, -8.538], [-4.733, 2.461, -8.162], [0.029, 6.531, -8.188], [-4.733, 11.955, -8.127], [-4.562, 6.747, -8.078], [2.288, 6.943, -6.515], [-2.199, 2.334, -6.666], [-2.249, 6.951, -6.516], [-2.488, 11.608, -6.505], [-6.949, 6.97, -6.613], [2.32, 9.278, -4.92], [-2.32, 4.639, -4.92], [-2.32, 9.278, -4.92], [-6.959, 4.639, -4.92], [-6.959, 9.278, -4.92], [-4.639, 9.278, -3.28], [0.0, 0.0, -3.28], [0.0, 4.639, -3.28], [0.0, 9.278, -3.28], [-4.639, 4.639, -3.28], [-4.639, 11.598, -1.64], [0.0, 2.32, -1.64], [0.0, 6.959, -1.64], [0.0, 11.598, -1.64], [-4.639, 6.959, -1.64], [-2.32, 6.959, 0.0], [-2.32, 11.598, 0.0], [-6.959, 6.959, 0.0], [2.32, 6.959, 0.0], [-2.32, 2.32, 0.0], [-2.32, 9.278, 1.64], [-6.959, 4.639, 1.64], [-6.959, 9.278, 1.64], [2.32, 9.278, 1.64], [-2.32, 4.639, 1.64], [0.0, 4.639, 3.28], [0.0, 9.278, 3.28], [-4.639, 4.639, 3.28], [-4.639, 9.278, 3.28], [0.0, 0.0, 3.28], [0.0, 6.959, 4.92], [0.0, 11.598, 4.92], [-4.639, 6.959, 4.92], [-4.639, 11.598, 4.92], [0.0, 2.32, 4.92], [-6.941, 6.995, 6.674], [2.366, 6.784, 6.605], [-2.303, 2.498, 6.544], [-2.325, 6.928, 6.503], [-2.331, 11.664, 6.546], [-2.801, 9.275, 8.007], [-2.031, 4.715, 8.253], [-7.282, 4.626, 8.263], [2.185, 4.659, 8.397], [2.439, 9.278, 8.202], [-4.657, 4.723, 8.81], [-0.22, 9.095, 8.683], [3.126, 9.097, 10.941], [-5.967, 9.613, 10.994], [-3.665, 2.609, 11.333], [-1.11, 7.679, 11.308], [-5.056, 6.533, 11.329], [0.012, 3.78, 11.386], [-2.702, 10.965, 11.332], [-1.916, 3.403, 13.128], [-3.104, 6.928, 13.107], [-0.84, 11.58, 13.134], [-1.956, 9.266, 13.115], [-4.362, 10.461, 13.139], [1.567, 4.647, 13.182], [0.419, 2.154, 13.191], [-4.257, 4.609, 13.202], [1.553, 10.312, 13.164], [-0.768, 5.745, 13.208], [2.66, 6.99, 13.218], [-3.187, 12.904, 13.202], [-6.554, 5.763, 13.239], [-5.441, 8.132, 13.196], [0.404, 8.055, 13.247], [3.847, 9.189, 13.305], [-2.526, 5.18, 14.875], [-6.011, 4.021, 14.903], [-2.557, 11.02, 14.895], [0.943, 6.335, 14.941], [-6.014, 9.846, 14.932], [-4.857, 12.134, 14.946], [-3.7, 8.691, 14.918], [-3.704, 2.879, 14.948], [-7.168, 7.518, 14.958], [-0.222, 9.841, 14.929], [-1.383, 1.707, 14.95], [-1.399, 7.515, 14.948], [-0.21, 4.025, 14.965], [-4.818, 6.355, 14.978], [2.076, 8.667, 14.995], [-8.333, 5.224, 15.017], [-1.967, 9.269, 16.721], [-5.425, 8.104, 16.739], [1.509, 10.42, 16.745], [0.361, 2.309, 16.76], [-0.805, 11.582, 16.724], [-4.276, 10.42, 16.74], [-1.965, 3.465, 16.737], [1.524, 4.623, 16.746], [0.345, 8.088, 16.742], [-3.107, 6.931, 16.73], [3.841, 9.25, 16.756], [-6.579, 5.769, 16.747], [-0.803, 5.769, 16.748], [-4.27, 4.612, 16.745], [2.681, 6.93, 16.769], [-3.11, 12.723, 16.76], [-2.537, 5.193, 18.528], [-6.008, 4.037, 18.527], [0.933, 6.356, 18.529], [-4.854, 12.159, 18.532], [-1.383, 7.518, 18.527], [-4.848, 6.356, 18.53], [2.094, 8.678, 18.53], [-8.329, 5.197, 18.529], [-0.218, 4.032, 18.532], [-3.698, 2.873, 18.53], [-6.014, 9.834, 18.535], [-2.531, 10.992, 18.53], [-1.382, 1.72, 18.524], [-0.223, 9.835, 18.523], [-7.167, 7.515, 18.526], [-3.691, 8.673, 18.525], [1.522, 10.423, 20.322], [-1.952, 9.256, 20.318], [0.358, 2.299, 20.314], [-5.431, 8.083, 20.315], [-1.96, 3.461, 20.322], [-0.793, 11.58, 20.319], [1.519, 4.616, 20.314], [-4.273, 10.418, 20.314], [3.842, 9.264, 20.315], [0.36, 8.099, 20.318], [-6.59, 5.772, 20.322], [-3.115, 6.927, 20.321], [2.677, 6.943, 20.314], [-0.8, 5.772, 20.318], [-3.108, 12.739, 20.315], [-4.275, 4.613, 20.328], [0.946, 6.353, 22.088], [-2.532, 5.177, 22.126], [-4.856, 12.169, 22.077], [-6.013, 4.02, 22.122], [2.102, 8.7, 22.106], [-1.372, 7.517, 22.097], [-8.342, 5.211, 22.101], [-4.86, 6.352, 22.107], [-6.011, 9.819, 22.078], [-0.221, 4.026, 22.119], [-2.527, 10.991, 22.105], [-3.693, 2.87, 22.129], [-7.194, 7.512, 22.09], [-1.377, 1.731, 22.104], [-3.686, 8.675, 22.08], [-0.211, 9.844, 22.099]]}}], "notes_on_the_results": {"notes": ["in cells 1 and 2 the two interfaces together are rich in the semiconductor's anions, as the search could choose among a face's endings and add atoms; a real contact with fewer to draw on could have another barrier", "the search could add or remove atoms at the chemical potentials given, as if from a reservoir, and the interface energy includes what that gained; had the two crystals been their only source, with pure elements left over, the same cells would give 1.66 J/m², or less if those elements reacted in turn", "the calculated gap is 0.2 to 0.4 eV narrower than the measured one"]}, "run_times": ["structure search with the learned potential PET-MAD, 4 runs (162 to 218 atoms): 902 to 1,217 s each on 16 vCPUs (AMD EPYC, Intel Xeon).", "r²SCAN relaxation in our DFT code, 2 runs (204 to 218 atoms): 246 to 363 s each on 60 vCPUs (AMD EPYC, Intel Xeon).", "r²SCAN single point in our DFT code (218 atoms): 6,688 s on 60 vCPUs (AMD EPYC).", "r²SCAN single point in our DFT code (204 atoms): 1,071 s on 60 vCPUs (Intel Xeon)."]}